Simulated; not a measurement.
{"formula": "La6UO12", "space_group": "R-3", "property": "dielectric response", "method": {"name": "r²SCAN perturbation theory, at 0 K", "program": "dft", "known_error": "In our tests against measurements, in r²SCAN, electronic permittivities under 5, in transition metals' compounds, were typically 10% off (4 crystals), and static ones under 20 were 4% off (85, mostly measured at room temperature), but no tested crystal had Pa or a heavier actinide."}, "notes": ["The indices and the reflectance, at normal incidence, hold well below the gap and above the vibrations, and the polarisability is by Clausius and Mossotti's relation. A single permittivity is a mean over directions, and the single index and the reflectance follow from the mean electronic permittivity. The principal indices are listed lowest first, and the birefringence is their spread.", "Tensors have x along a and y in the plane of a and b, and a Born tensor is that of the atom at its site's listed position, with a row for each direction of the field. An element's sites are numbered in the structure's order.", "The listed frequencies are harmonic, at Γ and transverse, with each degenerate set given once. Stability away from Γ wasn't calculated.", "The values leave out spin–orbit coupling.", "The remaining notes are on the crystal's structure and ground state.", "Where empty 5f levels set the gap, that in r²SCAN can be far narrower than a hybrid functional's, and we haven't tested it against measurement.", "With spin–orbit coupling a gap in r²SCAN is usually too narrow, so it needn't be nearer the real one than the gap without."], "values": {"static_permittivity": 17.5, "electronic_permittivity": 4.29, "ionic_permittivity": 13.3, "refractive_index": 2.07, "principal_refractive_indices": [2.031, 2.09, 2.09], "birefringence": 0.059, "reflectance_below_the_gap": 0.122, "electronic_polarisability_Å3_per_formula_unit": 39.5, "static_permittivity_tensor": [[17.9, 0, 0], [0, 17.9, 0], [0, 0, 16.8]], "electronic_permittivity_tensor": [[4.37, 0, 0], [0, 4.37, 0], [0, 0, 4.12]], "born_charges_e": [{"site": "La", "mean": 4.14, "tensor": [[4.45, 0.26, -0.37], [0.18, 3.89, -0.05], [-0.46, 0.25, 4.08]]}, {"site": "U", "mean": 5.71, "tensor": [[6.32, -0.24, 0], [0.24, 6.32, 0], [0, 0, 4.5]]}, {"site": "O1", "mean": -2.73, "tensor": [[-2.96, -0.27, -0.11], [-0.23, -2.74, 0.11], [-0.07, 0.06, -2.48]]}, {"site": "O2", "mean": -2.37, "tensor": [[-1.79, 0.68, -0.34], [0.64, -2.95, 0.98], [-0.35, 0.95, -2.35]]}], "infrared_active_frequencies_cm-1": [103, 108, 124, 137, 172, 180, 228, 241, 282, 283, 303, 306, 341, 350, 396, 459, 510, 513], "permittivity_that_each_adds": [0.34, 0.81, 0.53, 1.66, 0.37, 0.05, 0.03, 1.91, 0.71, 2.65, 2.6, 0.06, 0.21, 0.22, 0.31, 0.49, 0.21, 0.1], "other_optical_frequencies_cm-1": [90, 114, 118, 124, 160, 178, 217, 225, 269, 284, 299, 314, 342, 354, 417, 429, 542, 691], "highest_polar_longitudinal_frequency_cm-1": 611}, "structure": {"cell": {"a": 10.479, "c": 9.994}, "sites": [["La", "18f", 0.0437, 0.2533, 0.6465], ["U", "3a", 0, 0, 0], ["O", "18f", 0.0351, 0.2255, 0.4025], ["O", "18f", 0.0404, 0.1892, 0.8934]], "relaxed_in": "r²SCAN", "starting_structure": "a calculated one from the Materials Project"}, "ground_state": {"method": "r²SCAN", "program": "dft", "energy_above_hull_meV_per_atom": 0, "magnetic_order": "none"}, "notes_on_the_results": {"notes": ["Of the 13.3 that the ions add to the mean permittivity, 2.65 comes from the vibration at 283 cm⁻¹ (kinetic energy 94% O), 2.60 from that at 303 cm⁻¹ (91% O) and 1.91 from that at 241 cm⁻¹ (88% O). The lowest vibration that adds 0.1 or more is at 103 cm⁻¹ (83% La and 14% U), and adds 0.34. The polar vibrations' mean frequency, weighted by what each adds and taken over inverse squares, is 194 cm⁻¹.", "The lowest optical vibration's kinetic energy is 93% La, and the highest one's 100% O.", "The structure's symmetry forbids piezoelectricity."]}, "run_times": {"this_property": ["r²SCAN DFPT Γ-point phonons, permittivity and Born charges with their ground state (19 atoms, 54 k-points, 96-point k-mesh for the field's response in a reduced basis): 6.6 min on 16 vCPUs (Intel Xeon 6975P-C)."]}}